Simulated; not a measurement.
{"formula": "RbNiUS4", "space_group": "P2_1/m", "property": "magnetic ground state among collinear orders", "method": {"name": "r²SCAN", "program": "dft", "known_error": "On compounds of Ce, Yb and the actinides in our tests, it told rightly whether a magnet has a net moment or is an antiferromagnet in 29 of 41, and gave moments to 30 of 43 that have no magnetic order. Its competing phases and elements may have used any of our builds. Put on one zero, their energies agreed within 0.13 meV per atom in nine of ten, but about one magnetic run in fifty ended in another state."}, "notes": ["The moments are spins alone, and a site's is that within a sphere whose radius is about 0.4 of its atom's shortest bond.", "A label such as S1 counts that element's sites, in the structure's order.", "The values with spin–orbit coupling rest on a further run, with no atom moved and the spins started along c. All the others leave it out. A small change in an actinide's spin doesn't show that the coupling matters little.", "A partly filled 5f shell has several states in r²SCAN, and a calculation can end in one that is up to 0.1 eV per atom above the lowest, with another gap and another ranking of the magnetic orders.", "The moments on uranium are the spins alone, without the orbital moment, which opposes the spin and is usually as large or larger. The real moments on uranium, and their order, may be quite different, or they may vanish.", "Plain r²SCAN's moments in the antiferromagnetic metals that we tested were about right where the measured ones are large, but 1 to 2 μB too high where those are about 2 μB or less. Plain r²SCAN also gives moments, small or large, to many metals that have no magnetic order.", "r²SCAN puts the filled 5f levels of uranium too high and the empty ones too low, which can close a gap.", "Without a U, r²SCAN can turn an insulating sulfide or selenide with moments into a metal, as r²SCAN did GaV₄S₈ in our tests, though most such metals had no gap in HSE06 either."], "caution": "Some of these results are doubtful; see the notes after them.", "structure": {"cell": {"a": 6.542, "b": 5.924, "c": 9.06, "beta": 107.37}, "sites": [["Rb", "2e", 0.2535, 0.25, 0.0549], ["Ni", "2e", 0.7743, 0.25, 0.6703], ["U", "2e", 0.257, 0.25, 0.5545], ["S", "2e", 0.578, 0.25, 0.4263], ["S", "2e", 0.5577, 0.25, 0.8158], ["S", "4f", 0.0175, 0.5081, 0.6985]], "relaxed_in": "r²SCAN", "starting_structure": "a calculated one from the Alexandria database"}, "values": {"magnetic_order": "antiferromagnetic", "kind_of_order_is_decided_in_this_method": true, "net_moment_μB_per_formula_unit": 0.0, "site_moments_μB": {"Ni": [0.95, -0.95], "U": [1.6, -1.6], "S1": [0.07, -0.07], "S2": [0.12, -0.12], "S3": [0.03, -0.03]}, "with_spin_orbit": {"sizes_of_spin_moments_μB": {"Ni": 0.93, "U": 1.42}}, "without_it_on_the_same_k_points": {"sizes_of_spin_moments_μB": {"Ni": 0.93, "U": 1.6}}, "list_of_orders": [{"order": "the ground state's order (spins opposed in all of the Ni–U pairs at 3.24 Å, none at 3.52 Å, none of the U–U pairs at 5.83 Å, all of the Ni–Ni pairs at 6.56 Å and none at 6.59 Å)", "energy_meV_per_magnetic_atom": -0.7}, {"order": "spins opposed in all of the Ni–U pairs at 3.24 Å, all at 3.52 Å, none of the U–U pairs at 5.83 Å, all of the Ni–Ni pairs at 6.56 Å and none at 6.59 Å", "energy_meV_per_magnetic_atom": -0.4}, {"order": "Ni opposed to U (spins opposed in all of the Ni–U pairs at 3.24 Å, all at 3.52 Å, none of the U–U pairs at 5.83 Å, none of the Ni–Ni pairs at 6.56 Å and none at 6.59 Å)", "energy_meV_per_magnetic_atom": 0}, {"order": "spins opposed in all of the Ni–U pairs at 3.24 Å, half at 3.52 Å, all of the U–U pairs at 5.83 Å, half of the Ni–Ni pairs at 6.56 Å and none at 6.59 Å", "energy_meV_per_magnetic_atom": 4.6}]}, "ground_state": {"method": "r²SCAN", "program": "dft", "energy_above_hull_meV_per_atom": 89}, "notes_on_the_results": {"notes": ["By their coarse meshes of k-points, the list's energies can be several meV off.", "Spins are opposed in all of the Ni–U pairs at 3.23 Å and in none at 3.57 Å. The spins form alternating (100) layers, 3.0 to 3.2 Å apart. The pairs that S bridges at over 140° are U–S–U at 5.92 Å (141°), all parallel.", "This is the lowest state found from 23 collinear starts. The list's distances and energies, per Ni or U atom, are from rougher runs with fewer k-points, on the structure relaxed from parallel spins. With the two compared states relaxed and with the full k-points, this state lies 2.9 meV per Ni or U atom below the state that parallel spins led to. Some spins of a parallel start turned over by themselves, so there is no relaxed parallel state to compare with. The list leaves out further states, from +0.2 up."]}}